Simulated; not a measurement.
{"formula": "Ba6Sr3In", "space_group": "P2_1/m", "property": "magnetic ground state among collinear orders", "method": {"name": "r²SCAN", "program": "dft", "known_error": "On metals with no moment on V to Ni or in an f shell in our tests, it told rightly whether a magnet has a net moment or is an antiferromagnet in 4 of 7, gave moments to 7 of 18 that have no magnetic order, and made weak magnets' moments several times too large. Its competing phases and elements may have used any of our builds. Put on one zero, their energies agreed within 0.13 meV per atom in nine of ten, but about one magnetic run in fifty ended in another state."}, "notes": ["The moments are spins alone, and a site's is that within a sphere whose radius is about 0.4 of its atom's shortest bond.", "A label such as Ba1 counts that element's sites, in the structure's order."], "caution": "Some of these results are doubtful; see the notes after them.", "values": {"magnetic_order": "antiferromagnetic", "kind_of_order_is_decided_in_this_method": true, "net_moment_μB_per_formula_unit": 0.0, "site_moments_μB": {"Ba1": [0.11, -0.11], "Ba2": [0.04, -0.04], "Ba3": [0.03, -0.03], "Ba4": [0.03, -0.03], "Sr1": [0.04, -0.04], "Sr3": [0.04, -0.04], "In": [0.05, -0.05]}}, "structure": {"cell": {"a": 13.713, "b": 4.465, "c": 20.483, "beta": 110.33}, "sites": [["Ba", "2e", 0.0523, 0.25, 0.4245], ["Ba", "2e", 0.2665, 0.25, -0.0007], ["Ba", "2e", 0.4184, 0.25, 0.2851], ["Ba", "2e", 0.4604, 0.25, 0.8703], ["Ba", "2e", 0.6508, 0.25, 0.5151], ["Ba", "2e", 1.0539, 0.25, 0.0956], ["Sr", "2e", -0.141, 0.25, 0.7243], ["Sr", "2e", 0.2605, 0.25, 0.6468], ["Sr", "2e", 0.8433, 0.25, 0.2102], ["In", "2e", 0.7222, 0.25, 0.8556]], "relaxed_in": "r²SCAN", "starting_structure": "a calculated one from the Alexandria database"}, "ground_state": {"method": "r²SCAN", "program": "dft", "energy_above_hull_meV_per_atom": 41}, "notes_on_the_results": {"notes": ["By their coarse meshes of k-points, the list's energies can be several meV off.", "The crystal's relaxation moved far from the starting structure.", "Spins are parallel out to 8.93 Å, and opposed in all of the Ba1–Ba1 pairs at 11.79 Å and in none at 11.80 Å. The spins form alternating (101) layers, 9.3 Å apart. DFT often gives a metal weak moments that the real one lacks, so this one's may not be real.", "This is the lowest state found from 16 collinear starts. The list's distances and energies, per magnetic atom, are from rougher runs with fewer k-points, on one structure close to the final one. The order that ends lowest has none at 4.44 Å and all at 17.09 Å opposed. With the two compared states relaxed and with the full k-points, this state lies 300 meV per magnetic atom below parallel spins. Most of the moment lies outside the spheres of the atoms that count as magnetic, so these energies aren't couplings between those atoms' spins. The order that is lowest in the list ends 33 meV per magnetic atom above this one. The atoms that count as magnetic here are 1/6 of the Ba.", "A start with parallel spins that is relaxed from this order's structure ends 98 meV per magnetic atom above it. So the larger difference holds a change of structure, and isn't only a coupling of the spins.", "Parallel spins lie far closer to this order in the list, so they have a lower state than the one that was relaxed. The final difference is then too large for a coupling of the spins."]}}